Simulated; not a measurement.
{"formula": "VCoSn", "space_group": "F-43m", "property": "Pockels effect", "method": {"name": "r²SCAN perturbation theory for χ⁽²⁾, the Raman tensors, the Born charges and the vibrations at Γ, in a clamped cell at 0 K and at low optical frequency", "program": "The DFT code, with our own scripts for combining those by Veithen, Gonze and Ghosez's formula", "known_error": "In our tests on three crystals whose gaps in r²SCAN are under 1.5 eV, CdSe's r was 0.9 times the measured one, GaAs's 1.4 times, and CuCl's had the wrong sign."}, "notes": ["r is in Voigt's notation, with x, y and z along a, b and c. Symmetry gives the entries that aren't listed, and all change sign in the inverted crystal.", "Each largest value is over all polarisations of the light and directions of the field. The field's sense, which isn't given, is the one that makes r positive, and its parts' signs follow that.", "A field E changes the refractive index n by −n³rE/2.", "A direction in square brackets is a lattice vector's.", "The values leave out spin–orbit coupling.", "The remaining notes are on the crystal's structure and ground state.", "r²SCAN puts the magnetic metals Cr, Fe and Co too low in energy beside many of their compounds, so one that has been made can seem unstable, most of all where that element is among its competing phases.", "In an intermetallic compound, boride, carbide or silicide of a transition metal, the gap in r²SCAN can be too wide as well as too narrow."], "structure": {"cell": {"a": 5.762}, "sites": [["V", "4a", 0, 0, 0], ["Co", "4c", 0.25, 0.25, 0.25], ["Sn", "4b", 0.5, 0.5, 0.5]], "relaxed_in": "r²SCAN", "starting_structure": "a calculated one from the Alexandria database"}, "values": {"largest_r_pm_per_V": 2.46, "largest_n3r_pm_per_V": 356, "largest_n3r_over_the_permittivity_along_the_field_pm_per_V": 8.03, "of_the_largest_r": {"light_polarised": "along [111]", "field": "along [111]", "electrons_part_pm_per_V": 1.31, "ions_part_pm_per_V": 1.16, "clamped_permittivity_along_the_field": 44.4, "vibrations_that_give_most": [{"frequency_cm-1": 227, "part_pm_per_V": 0.64, "kinetic_energy": "70% on V and 30% on Sn"}, {"frequency_cm-1": 266, "part_pm_per_V": 0.52, "kinetic_energy": "74% on Co and 18% on Sn"}]}, "r_pm_per_V": {"r41": -2.13}, "electrons_parts_pm_per_V": {"r41": -1.13}, "ions_parts_pm_per_V": {"r41": -1.0}, "refractive_index": 5.247}, "ground_state": {"method": "r²SCAN", "program": "dft", "energy_above_hull_meV_per_atom": 11, "magnetic_order": "none"}, "notes_on_the_results": {"notes": ["The electrons' response keeps r²SCAN's own gap, which is about 0.9 eV on its k-mesh, though a mesh can miss the band edges. The cell is clamped, as above its acoustic resonances, so the part that a piezoelectric strain adds is left out.", "The product n³r is largest for about the same light and field as r.", "The ratio of n³r to the clamped permittivity along the field is largest for about the same light and field as r."]}, "run_times": {"this_property": ["r²SCAN DFPT Raman tensors and χ⁽²⁾ with their ground state (3 atoms, 6×6×6 k-mesh, 9×9×9 k-mesh for the density and further k-points of its own for the field's response): 12 s on 16 vCPUs (AMD EPYC).", "r²SCAN DFPT Γ-point phonons, permittivity and Born charges with their ground state (3 atoms, 8×8×8 k-mesh, further k-points of its own for the field's response): 20 s on 4 vCPUs (AMD EPYC).", "Together these used 4.5 vCPU-minutes."]}}